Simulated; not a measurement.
{"formula": "KMg2MoF8", "space_group": "C2/m", "property": "effective masses", "method": {"name": "r²SCAN+U without spin–orbit coupling or phonons, as the bare bands' conductivity masses, averaged over each edge's carriers at 300 K", "program": "The DFT code and BoltzTraP2 26.3.1"}, "notes": ["A carrier's mass is the harmonic mean over directions.", "The distance to the next band is the least at one k-point, among the states within 0.1 eV of the edge.", "A density-of-states mass is that of one band with both spins which would hold as many carriers.", "The moments are held in their order, which a real crystal may have lost at 300 K. Another order, even of nearly the same energy, can halve or double a heavy mass.", "Values are capped at 50 mₑ. A heavier mass is only rough, and the interpolation's noise can make it far too light.", "These masses can depend strongly on the U, and with the same U two codes differed by a quarter in one of our tests. Real carriers in such a crystal may hop as small polarons, which are left out.", "Coordinates of k are in the reciprocal axes of the conventional cell.", "The remaining notes are on the crystal's structure and ground state.", "The gap in r²SCAN+U may be too narrow, but a U on Mo or W can also open a gap in a crystal that is really a metal.", "r²SCAN+U can choose the wrong magnetic order, or give one to a crystal that really has none."], "caution": "Some of these results are doubtful; see the notes after them.", "values": {"electron_mass_mₑ": 0.59, "electron_masses_by_direction_mₑ": {"at 3° from the normal to the bc plane": 0.65, "across that direction": 0.57}, "electron_density_of_states_mass_mₑ": 0.37, "effective_density_of_conduction_states_at_300_K_per_cm3": 5.7e+18, "conduction_bottom_at": "Γ", "distance_to_the_next_conduction_band_of_its_spin_eV": 0.63, "distance_to_the_conduction_bottom_of_the_other_spin_eV": 0.12, "hole_mass_mₑ": "over 50", "hole_masses_by_direction_mₑ": {"along a": "over 50", "along b": "over 50", "normal to the ab plane": "over 50"}, "hole_density_of_states_mass_mₑ": 28, "effective_density_of_valence_states_at_300_K_per_cm3": 3.7e+21, "valence_top_at": "zone-boundary point k = (1, 0, −0.5)", "distance_to_the_next_valence_band_of_its_spin_eV": 0.04, "distance_to_the_valence_top_of_the_other_spin_eV": 2.62}, "structure": {"cell": {"a": 7.679, "b": 6.544, "c": 7.083, "beta": 102.08}, "sites": [["K", "2a", 0, 0, 0], ["Mg", "4i", 0.4637, 0, 0.7779], ["Mo", "2c", 0, 0, 0.5], ["F", "4i", 0.2732, 0, 0.5481], ["F", "4i", 0.338, 0, -0.0107], ["F", "8j", 0.0213, 0.2258, 0.7098]], "relaxed_in": "r²SCAN+U (U = 2.7 eV on Mo)", "starting_structure": "a calculated one from the Alexandria database"}, "ground_state": {"method": "r²SCAN+U", "program": "dft", "energy_above_hull_meV_per_atom": 91, "magnetic_order": "ferromagnetic", "kind_of_order_is_decided_in_this_method": false}, "notes_on_the_results": {"notes": ["Holes, whose edge lies at the zone-boundary point k = (1, 0, −0.5): 190 mₑ along a, 300 along b and 880 normal to the ab plane, with a harmonic mean of 310. Their density-of-states mass, that of one band with both spins which would hold as many carriers as all their valleys do, is 28.0 mₑ. At the edge's own wavevector, the next band of its spin lies 0.22 eV lower. Among the states within 0.1 eV of the edge, that vertical distance falls to about 0.04 eV. The other spin's edge lies about 2.62 eV lower.", "HSE06 puts the conduction bottom in the other spin, so the electrons' masses may differ from these.", "The remaining notes are on the crystal's structure and ground state.", "The magnetic order is undecided, since the lowest states are too close to rank with confidence.", "The gap depends on the order: in r²SCAN+U and on the same k-points, another state, with opposed spins and no net moment, has a gap that is 0.07 eV wider."], "on_the_method": {"known_error": "We have no test on magnets or on bands as narrow as its holes', whose masses depend strongly on the functional and the U, and whose real carriers often hop as small polarons."}}, "run_times": {"this_property": ["r²SCAN+U single point with band energies, 5 runs (12 atoms, 256 k-points, spin-polarised): from 15 s (bands at 124 k-points) to 32 s (bands at 104 k-points) on 16 vCPUs (Intel Xeon), summing to 2.0 min.", "BoltzTraP2, band interpolation and Boltzmann transport (12 atoms, 6 bands, 281 irreducible k-points): 7 s on 4 vCPUs (Intel Xeon).", "Together these used 33 vCPU-minutes."]}}